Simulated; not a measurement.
{"material": "LuRh3B2", "structure_type": "space group P6/mmm", "space_group": "P6/mmm (191)", "method": "Plane-wave PAW DFT, on a perfect, fully ordered crystal. r²SCAN, PBEsol and RPBE each relaxed it at 0 K within its space group, and searched its primitive cell for a lower electronic or magnetic state. Each keeps its own lattice. The main method is r²SCAN, whose lattice and moments any further method takes, with no such search. Spin–orbit coupling is left out unless it's named. Each film or square line is a flawless single crystal at 295 K, with the bulk's bands, and with walls that are assumed to scatter every electron diffusely. Grain boundaries, liners, surface states and confinement are left out, so the narrowest widths only show that model's limit. It's solved in the relaxation-time approximation, in which each state takes the transport time of the nearest patch of the Fermi surface in the bulk's full Boltzmann solution for scattering by phonons. A mean is over 192 evenly spread orientations, as for long grains in series.", "lab_check": "This model passed its lab check on elemental metals' films. With diffuse faces the main method differed from 16 measured rises in resistivity of thin single-crystal films, of 6 elemental metals and nearly all from one laboratory, by 39% on average (12 too low), where our limit for passing is 50%, and gave about half of the one magnet's. It differed from 12 less certain values by a factor of 1.5 on average. An earlier study of this model missed a stricter limit on more films. Lines are unchecked. No compound has a firm check.", "conventional_cell_by_method": {"r²SCAN": {"a_A": 5.355, "c_A": 3.1071}, "PBEsol": {"a_A": 5.3241, "c_A": 3.0968}, "RPBE": {"a_A": 5.4162, "c_A": 3.1466}}, "primitive_cell_in_r²SCAN": {"vectors_A": [[5.355, 0.0, 0.0], [-2.6775, 4.6376, 0.0], [0.0, 0.0, 3.1071]], "fractional_sites": [["Lu", 0.0, 0.0, 0.0], ["Rh", 0.5, 0.0, 0.5], ["Rh", 0.0, 0.5, 0.5], ["Rh", 0.5, 0.5, 0.5], ["B", 0.3333, 0.6667, 0.0], ["B", 0.6667, 0.3333, 0.0]]}, "largest_difference_from_a_fuller_solution_on_the_Cartesian_axes_at_5_to_20_nm_percent": {"r²SCAN": 2.1, "PBEsol": 2.4, "RPBE": 1.9, "r²SCAN with spin–orbit coupling": 2.3}, "widths_nm": [2, 3, 4, 5, 7, 10, 15, 20, 30, 50], "mean_resistivity_uohm_cm": {"r²SCAN": {"bulk": 64.4, "film": [136.0, 114.0, 102.0, 94.7, 86.0, 79.3, 74.1, 71.5, 69.0, 67.1], "line": [209.0, 162.0, 138.0, 123.0, 106.0, 93.4, 83.3, 78.4, 73.5, 69.7]}, "PBEsol": {"bulk": 58.8, "film": [131.0, 109.0, 96.9, 89.5, 80.7, 73.9, 68.6, 66.0, 63.4, 61.5], "line": [205.0, 158.0, 133.0, 119.0, 101.0, 88.2, 78.0, 72.9, 68.0, 64.2]}, "RPBE": {"bulk": 68.9, "film": [144.0, 120.0, 108.0, 100.0, 91.2, 84.2, 78.8, 76.1, 73.6, 71.6], "line": [220.0, 171.0, 146.0, 130.0, 112.0, 98.8, 88.3, 83.2, 78.2, 74.4]}, "r²SCAN with spin–orbit coupling": {"bulk": 66.3, "film": [140.0, 117.0, 105.0, 97.4, 88.5, 81.6, 76.2, 73.6, 71.0, 69.0], "line": [214.0, 166.0, 142.0, 127.0, 109.0, 96.1, 85.7, 80.6, 75.6, 71.8]}}, "least_and_most_of_the_orientations_tried_in_r²SCAN_uohm_cm": {"film": {"5 nm": [18.9, 144.0], "10 nm": [17.4, 116.0], "20 nm": [16.6, 102.0]}, "line": {"5 nm": [21.7, 178.0], "10 nm": [18.8, 132.0], "20 nm": [17.3, 110.0]}}, "by_top_face_in_r²SCAN_uohm_cm": {"(0001), with the current along [11-20]": {"film": {"5 nm": 144.0, "10 nm": 116.0, "20 nm": 102.0}, "line": {"5 nm": 174.0, "10 nm": 130.0, "20 nm": 108.0}}, "(0001), with the current at right angles to [11-20]": {"film": {"5 nm": 144.0, "10 nm": 116.0, "20 nm": 102.0}, "line": {"5 nm": 173.0, "10 nm": 131.0, "20 nm": 109.0}}, "(10-10), with the current along [0001]": {"film": {"5 nm": 18.9, "10 nm": 17.4, "20 nm": 16.6}, "line": {"5 nm": 21.7, "10 nm": 18.8, "20 nm": 17.3}}, "(10-10), with the current at right angles to [0001]": {"film": {"5 nm": 115.0, "10 nm": 102.0, "20 nm": 95.2}, "line": {"5 nm": 174.0, "10 nm": 130.0, "20 nm": 108.0}}, "(11-20), with the current along [0001]": {"film": {"5 nm": 19.0, "10 nm": 17.4, "20 nm": 16.6}, "line": {"5 nm": 21.7, "10 nm": 18.8, "20 nm": 17.3}}, "(11-20), with the current at right angles to [0001]": {"film": {"5 nm": 123.0, "10 nm": 105.0, "20 nm": 96.4}, "line": {"5 nm": 173.0, "10 nm": 131.0, "20 nm": 109.0}}, "(10-11), with the current along [-12-10]": {"film": {"5 nm": 139.0, "10 nm": 113.0, "20 nm": 100.0}, "line": {"5 nm": 178.0, "10 nm": 132.0, "20 nm": 110.0}}, "(10-11), with the current at right angles to [-12-10]": {"film": {"5 nm": 102.0, "10 nm": 84.2, "20 nm": 74.8}, "line": {"5 nm": 128.0, "10 nm": 95.9, "20 nm": 80.3}}}, "mean_resistivity_of_a_10_nm_line": {"range_across_methods_as_percent_of_their_mean": 11.0, "over_copper's_in_the_same_functional": {"r²SCAN": 11.5, "PBEsol": 11.0, "RPBE": 11.4, "r²SCAN with spin–orbit coupling": 11.8}}, "mean_resistivity_of_a_5_nm_line": {"range_across_methods_as_percent_of_their_mean": 9.3, "over_copper's_in_the_same_functional": {"r²SCAN": 8.51, "PBEsol": 8.26, "RPBE": 8.43, "r²SCAN with spin–orbit coupling": 8.73}}, "run_times": ["r²SCAN relaxation of the crystal, with a search for lower electronic states, in the DFT code (6 atoms): 35 s on 32 vCPUs (AMD EPYC).", "PBEsol relaxation of the crystal, with a search for lower electronic states, in the DFT code (6 atoms): 108 s on 32 vCPUs (Intel Xeon).", "RPBE relaxation of the crystal, with a search for lower electronic states, in the DFT code (6 atoms): 45 s on 32 vCPUs (AMD EPYC 9755).", "r²SCAN phonons and phonon-limited resistivity, in the DFT code (6 atoms): 775 s on 32 vCPUs (AMD EPYC).", "PBEsol phonons and phonon-limited resistivity, in the DFT code (6 atoms): 1,228 s on 32 vCPUs (AMD EPYC 9755).", "RPBE phonons and phonon-limited resistivity, in the DFT code (6 atoms): 869 s on 32 vCPUs (AMD EPYC 9755).", "r²SCAN with spin–orbit coupling phonons and phonon-limited resistivity, in the DFT code, in which at least one calculation stopped for want of memory: 6,223 s on 32 vCPUs (Intel Xeon).", "r²SCAN with spin–orbit coupling phonons and phonon-limited resistivity, in the DFT code (6 atoms): 367 s on one H100."]}